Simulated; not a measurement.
{"formula": "Ba2CaTeO6", "space_group": "Fm-3m", "property": "Bader charges", "method": {"name": "r²SCAN, with Bader's analysis of the density", "program": "our DFT code", "known_error": "In our tests on over 100 crystals, our DFT code's and VASP's mean charges of an element differed by 0.01 e in the median, and by about 0.3 e at most, in perchlorates, where our DFT code's match a calculation with all the electrons."}, "notes": ["A Bader charge is not an oxidation state: in a salt it's usually smaller, and in an alloy it also counts how the atoms share the space.", "Our own script averages the atoms' charges, and gives any maximum of the density on a bond between two like atoms of a non-metal or metalloid to those atoms.", "The values leave out spin–orbit coupling.", "The remaining notes are on the crystal's structure and ground state.", "The gap in r²SCAN is typically 20 to 30% too narrow, by our tests."], "structure": {"cell": {"a": 8.41}, "sites": [["Ba", "8c", 0.25, 0.25, 0.25], ["Ca", "4a", 0, 0, 0], ["Te", "4b", 0.5, 0.5, 0.5], ["O", "24e", 0.2705, 0, 0]], "relaxed_in": "r²SCAN", "starting_structure": "a calculated one from the Materials Project"}, "values": {"mean_charges_e": {"Ba": 1.6, "Ca": 1.59, "Te": 3.42, "O": -1.37}, "mean_basin_volumes_Å3": {"Ba": 23.0, "Ca": 10.8, "Te": 8.2, "O": 13.9}}, "ground_state": {"method": "r²SCAN", "program": "our DFT code", "energy_above_hull_meV_per_atom": 0, "magnetic_order": "none"}, "run_times": {"this_property": ["Our DFT code, r²SCAN single point with Bader charges (10 atoms, 7×7×7 k-mesh): 6 s on 4 vCPUs (AMD EPYC)."]}}